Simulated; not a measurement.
{"formula": "RaZnO2", "space_group": "P3_121", "property": "spin–orbit splittings at the band edges", "method": {"name": "r²SCAN with spin–orbit coupling", "program": "dft", "known_error": "In our tests on 11 semiconductors with no atom heavier than tellurium, r²SCAN's split-off energies were typically 5% under the measured ones (in Carrier and Wei, arXiv:cond-mat/0403409), while its gaps are usually too narrow, and its spin splittings have had only one test against measurement (Sakano et al., arXiv:1205.3005)."}, "notes": ["The bands, and so the gap, were made self-consistent with spin–orbit coupling, with no atom moved.", "Coordinates of k are in the reciprocal axes of the conventional cell.", "The remaining notes are on the crystal's structure and ground state.", "Nearly all the compounds of Ra from which the hull is built are copies of like elements' compounds, so a missing competing phase is likelier than usual.", "The gap of an oxide of Zn, Cd, In or tetravalent Sn in r²SCAN is often half the real one."], "structure": {"cell": {"a": 5.984, "c": 6.864}, "sites": [["Ra", "3a", 0.3461, 0, "1/3"], ["Zn", "3b", 0.4202, 0, "5/6"], ["O", "6c", 0.1409, 0.7108, 0.9649]], "relaxed_in": "r²SCAN", "starting_structure": "a guess, made by putting other elements into another crystal's structure, with its cell estimated from like compounds, by learned potentials and a fit to DFT's volumes"}, "values": {"r²SCAN_gap_without_the_coupling_eV": 2.37, "r²SCAN_gap_with_the_coupling_eV": 2.37, "valence_top_at": "near k = (0, 0, 0.16)", "conduction_bottom_at": "Γ", "valence_spin_splitting_meV": 3, "conduction_spin_splitting_meV": 0, "conduction_spin_splitting_coefficient_α_eV_Å": "under 0.05"}, "ground_state": {"method": "r²SCAN", "program": "dft", "energy_above_hull_meV_per_atom": 0, "magnetic_order": "none"}, "notes_on_the_results": {"notes": ["Without the coupling, neither edge is a threefold level that lies clear of the other bands, so no split-off energy is given.", "Spins at the valence edge: the band's two branches lie 3.1 meV apart. The edge lies 0.143 Å⁻¹ from Γ, where time reversal makes them meet, and 33 meV higher than the band there. That is more than the splitting, so the edge has been moved by something else, and no linear coefficient describes it.", "Spins at the conduction edge: the band's two branches lie within 1 meV of each other. Near Γ they have no splitting that is linear in k, or one with a coefficient under 0.05 eV Å. The fit gives about 0.008, which is too small to be resolved here."]}, "run_times": {"this_property": ["r²SCAN+SOC single point with band energies (12 atoms, 4×4×4 k-mesh, with a search for the band edges over many further k-points): 1.7 min on 16 vCPUs (AMD EPYC)."]}}